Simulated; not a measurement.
{"formula": "TlLa(SeO3)2", "space_group": "C2/c", "property": "refractive index and optical absorption", "method": {"name": "r²SCAN by independent particles, moved to HSE06's gap, without excitons, local fields, phonons or spin–orbit coupling", "program": "dft", "known_error": "In our tests on 54 crystals with direct gaps over 1.2 eV, it missed the refractive index measured below the gap by 3% on average, while Abbe numbers were about a quarter too high, and absorption near the edge was often only half the measured."}, "notes": ["Coordinates of k are in the reciprocal axes of the conventional cell.", "The remaining notes are on the crystal's structure and ground state.", "The gap in r²SCAN is typically 20 to 30% too narrow, by our tests."], "caution": "Some of these results are doubtful; see the notes after them.", "values": {"refractive_index_at_long_wavelengths": 1.92, "electronic_permittivity": 3.69, "refractive_index_at_589_nm": 1.96, "refractive_index_at_589_nm_by_polarisation": {"at 25° from c": 1.88, "at 42° from a": 1.99, "along b": 2.02}, "birefringence_at_long_wavelengths": 0.122, "birefringence_at_589_nm": 0.132, "abbe_number": 31, "onset_of_direct_absorption_at_1_per_μm_eV": 4.95, "onset_above_band_gap_eV": 0.03, "onset_of_direct_absorption_at_10_per_μm_eV": 5.31, "direct_absorption_at_589_nm_per_μm": 0, "efficiency_of_an_ideal_solar_cell_0.5_μm_thick_by_direct_absorption_percent": 0.0}, "structure": {"cell": {"a": 8.665, "b": 10.941, "c": 7.784, "beta": 106.44}, "sites": [["Tl", "4e", 0, 0.1624, 0.25], ["La", "4e", 0, 0.562, 0.25], ["Se", "8f", 0.2044, 0.1221, 0.8035], ["O", "8f", 0.0939, 0.3862, 0.074], ["O", "8f", 0.1857, 0.2687, 0.7326], ["O", "8f", 0.2232, 0.0403, 0.6264]], "relaxed_in": "r²SCAN", "starting_structure": "a calculated one from the Alexandria database"}, "ground_state": {"method": "r²SCAN", "program": "dft", "energy_above_hull_meV_per_atom": 15, "magnetic_order": "none"}, "notes_on_the_results": {"notes": ["Every transition is moved up by 0.82 eV, which makes the least direct gap 4.93 eV, as in HSE06. That is also its band gap, to within 0.02 eV.", "The transition across r²SCAN's least direct gap, at a point near k = (0.34, 0, −0.26), is weak: its Kane energy 2|p|²/m is 0.53 eV, as a mean over polarisations. That is summed over the 2 transitions within about 0.03 eV of the lowest. The first transition at that point whose mean Kane energy is 1 eV or more lies 1.15 eV higher.", "Some polarisation reaches 1 per μm at 4.93 eV, and at 5.23 eV all of them do, a spread of 0.30 eV. The first polarisation lies at 42° from a and the last at 33° from c, 82° apart.", "Up to 12 eV, the mean ε₂, smoothed by 0.1 eV, has peaks of 5.0 at 7.3 eV, 4.5 at 8.9 eV and 4.1 at 10.3 eV.", "Local fields, which are strong in a molecule or a molecular ion, would lower the index most along its bonds, and can halve the birefringence. If p, d or f levels of Tl form a band edge, spin–orbit coupling mixes them, which can brighten a weak or forbidden transition, though not one that parity forbids, and can shrink the spread between polarisations. r²SCAN misplaces the f levels of La, so the transitions from or to them are unreliable.", "Spin–orbit coupling, which is left out, narrows the least direct gap by 0.10 eV, and may move the onsets by as much.", "The onsets share the error of HSE06's gap. In our tests on crystals other than halides to which it gave 4 to 6 eV, HSE06 missed 14 measured band gaps by 0.4 eV on average, nearly always too narrow, and 28 edges of absorption by as much, either way."]}, "run_times": {"this_property": ["HSE06 single point with band energies (20 atoms, 18 k-points, bands at 8 k-points): 17 s on 16 vCPUs (AMD EPYC).", "r²SCAN single point with independent-particle optics (20 atoms, 45 k-points, 187 bands, k·p interpolation between the k-points): 2.2 min on 4 vCPUs (Intel Xeon).", "r²SCAN single point with independent-particle optics (20 atoms, 45 k-points, 1 k-point for the optics, 63 empty bands): 51 s on 4 vCPUs (Intel Xeon).", "Together these used 17 vCPU-minutes."]}}